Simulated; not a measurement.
{"formula": "Y2NiAuAl6", "space_group": "P4mm", "property": "electric field gradients and quadrupole couplings", "method": {"name": "r²SCAN", "program": "our DFT code", "known_error": "These runs use's own PAW data, which differ from the ground state's."}, "notes": ["The gradients are for atoms at rest. Vzz is the tensor's principal value of largest size. A coupling is the size of eQVzz/h, for the isotope's tabulated quadrupole moment Q (Stone, IAEA, INDC(NDS)-0833, 2021). A site's number counts its element's sites in the structure's order.", "Spin–orbit coupling is left out, which can move the gradients at and beside Au. In our tests it moved some heavy elements' by next to nothing, and Bi's in Bi₂Se₃ by over half."], "structure": {"cell": {"a": 4.168, "c": 10.694}, "sites": [["Y", "1a", 0, 0, 0], ["Y", "1b", 0.5, 0.5, 0.4802], ["Ni", "1a", 0, 0, 0.3495], ["Au", "1b", 0.5, 0.5, 0.8594], ["Al", "1a", 0, 0, 0.5638], ["Al", "1b", 0.5, 0.5, 0.0883], ["Al", "2c", 0.5, 0, 0.2458], ["Al", "2c", 0.5, 0, 0.7241]], "relaxed_in": "r²SCAN", "starting_structure": "a calculated one, made by putting other elements into a structure from the Materials Project or the Crystallography Open Database and relaxing it with the learned potential PET-OMat"}, "values": {"sites": {"Y1": {"Vzz_1e21_V_per_m2": 4.25, "asymmetry": 0.0}, "Y2": {"Vzz_1e21_V_per_m2": 4.47, "asymmetry": 0.0}, "Ni": {"Vzz_1e21_V_per_m2": 1.25, "asymmetry": 0.0, "isotope": "61Ni", "quadrupole_coupling_size_MHz": 4.89, "highest_NQR_line_MHz": 2.45}, "Au": {"Vzz_1e21_V_per_m2": 0.86, "asymmetry": 0.0, "Vzz_axis": "along c (towards a neighbouring Al)", "isotope": "197Au", "quadrupole_coupling_size_MHz": 11.4, "highest_NQR_line_MHz": 5.7}, "Al1": {"Vzz_1e21_V_per_m2": -1.31, "asymmetry": 0.0, "isotope": "27Al", "quadrupole_coupling_size_MHz": 4.63, "highest_NQR_line_MHz": 1.39}, "Al2": {"Vzz_1e21_V_per_m2": -0.3, "asymmetry": 0.0, "isotope": "27Al", "quadrupole_coupling_size_MHz": 1.08, "highest_NQR_line_MHz": 0.323}, "Al3": {"Vzz_1e21_V_per_m2": 2.25, "asymmetry": 0.4, "isotope": "27Al", "quadrupole_coupling_size_MHz": 7.99, "highest_NQR_line_MHz": 2.33}, "Al4": {"Vzz_1e21_V_per_m2": 1.59, "asymmetry": 0.51, "isotope": "27Al", "quadrupole_coupling_size_MHz": 5.64, "highest_NQR_line_MHz": 1.62}}}, "ground_state": {"method": "r²SCAN", "program": "our DFT code", "energy_above_hull_meV_per_atom": 31, "magnetic_order": "none"}, "notes_on_the_results": {"notes": ["By Löwdin's projections in our DFT code, Au's d orbitals hold 9.54 electrons, and dxy + dx²−y² − (dxz + dyz)/2 − dz² is +0.02, with z along the axis of Vzz. These counts move charge from anions to cations, so they compare only between sites with like neighbours, and to about 0.03 electron. A positive imbalance makes Vzz more positive, but uneven p orbitals, which aren't counted, often outweigh it.", "The gradient at Au is less sure than the known error says. Those of linear gold(I) were 11 to 38% too small, and those of square-planar gold(III) up to 1.9 mm/s off, most of all where the measured one is near zero.", "The gradient at Ni is less sure than the known error says. In our repeats of gradients over 0.3 × 10²¹ V/m² that passed our other checks, our DFT code's and VASP's sizes differed by over a quarter at 17 of 48 sites of Ni, against 4% of the sites of most other elements.", "At Y1, Y2, Ni, Al1, Al2, Al3 and Al4, a coarser mesh of k-points may change the gradient by up to a quarter, or by 0.04 × 10²¹ V/m² where it is small."]}, "run_times": {"this_property": ["Our DFT code, r²SCAN single point with electric field gradients (10 atoms, 2,250 k-points): 3.6 min on 4 vCPUs (Intel Xeon).", "Our DFT code, r²SCAN single point with electric field gradients on a coarser k-mesh as a check (10 atoms, 968 k-points): 42 s on 4 vCPUs (Intel Xeon).", "Our DFT code, r²SCAN single point (10 atoms, 486 k-points): 26 s on 4 vCPUs (AMD EPYC).", "Together these used 19 vCPU-minutes."]}}